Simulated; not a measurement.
{"formula": "AgGaTeS", "space_group": "I2_12_12_1", "property": "surface energy and band edges", "of": {"face": "(1 1 0)", "terminations": ["AgGaTe2, with S at 1.91 Å beneath it as cut", "S, with AgGa at 0.22 Å beneath it as cut"]}, "method": {"name": "r²SCAN+rVV10 on a slab, with HSE06 for the band edges that are marked so", "program": "dft", "known_error": "In our tests on ten faces, ionisation energies were on average 0.4 eV off in HSE06 and 0.8 in r²SCAN, and up to 1.1 and 1.7 too low (MgO), and seven faces' affinities 0.3 and 0.4 eV off on average, and up to 0.9 and 1.2; the surface energy is untested."}, "notes": ["The cut breaks 2.1 Ag–S (2.58 Å), 2.1 Ag–Te (2.79 Å), 2.1 Ga–S (2.31 Å) and 2.1 Ga–Te (2.59 Å) bonds per nm², for the two new faces together.", "The slab's two sides differ, so its energy and stress are their means, and any pair of numbers is in the order of the terminations.", "The slab is bare and stoichiometric. A learned potential (PET-OMat) chose its cut and starting positions, from which r²SCAN+rVV10 relaxed it, with its middle held. A reconstruction may have been missed.", "The values leave out spin–orbit coupling.", "The remaining notes are on the crystal's structure and ground state.", "r²SCAN+rVV10 puts Cu's and Ag's filled d levels too high, so such a compound's gap is typically 0.6 to 1.1 eV too narrow, and can close."], "caution": "Some of these results are doubtful; see the notes after them.", "structure": {"cell": {"a": 5.803, "b": 6.272, "c": 11.094}, "sites": [["Ag", "4c", 0, 0.25, 0.0898], ["Ga", "4c", 0, 0.25, 0.6168], ["Te", "4a", 0.2521, 0, 0.25], ["S", "4b", 0.25, 0.5513, 0]], "relaxed_in": "r²SCAN+rVV10", "starting_structure": "a calculated one from the Open Quantum Materials Database", "slab": {"atoms": 40, "thickness_A": 21.3, "surface_cell": {"a": 7.0, "b": 7.0, "gamma": 104.8}}}, "values": {"mean_surface_energy_J_per_m2": 0.45, "ionisation_energy_eV": [5.49, 5.67], "electron_affinity_eV": [4.43, 4.61], "ionisation_energy_hse06_eV": [5.83, 5.98], "electron_affinity_hse06_eV": [4.24, 4.39], "mean_tensile_surface_stress_averaged_over_directions_N_per_m": 0.6, "outer_atoms_move_out_from_slab_middle_A": [{"Te": {"least": 0.09, "greatest": 0.69}, "Ag": -0.67, "Ga": -0.61}, {"S": 0.17}]}, "ground_state": {"method": "r²SCAN+rVV10", "program": "dft", "energy_above_hull_meV_per_atom": 34, "magnetic_order": "none"}, "notes_on_the_results": {"notes": ["Relaxing moves Ag atoms by up to 1.0 Å, so the values are of a face that has rearranged, and may no longer end as it was cut."]}, "run_times": {"this_property": ["The learned potential PET-OMat, first guess at the structure, which DFT may not use (8 atoms): 8 s on 4 vCPUs (AMD EPYC).", "The learned potential PET-OMat, screening and relaxations of candidate slabs, 3 runs (at most 128 atoms): from 64 s (1 face) to 5.2 min (14 faces) on 16 vCPUs, summing to 7.4 min.", "r²SCAN+rVV10 single point, 9 runs (cell with vacuum): from 12 s (24 atoms, 9 k-points) to 23 s (40 atoms, 9 k-points) on 16 vCPUs (AMD EPYC), summing to 2.6 min.", "r²SCAN+rVV10 single point, 6 runs: from 10 s (8 atoms, 54 k-points) to 24 s (24 atoms, 4 k-points, cell with vacuum) on 4 vCPUs (AMD EPYC), summing to 1.7 min.", "r²SCAN+rVV10 relaxation in a fixed cell, 6 runs (9 k-points, cell with vacuum): from 24 s (32 atoms, 5 steps) to 53 s (40 atoms, 7 steps) on 16 vCPUs (AMD EPYC), summing to 3.4 min.", "r²SCAN+rVV10 single point with band energies, 3 runs (cell with vacuum): from 40 s (32 atoms, 12 k-points, bands at 20 k-points) to 66 s (40 atoms, 9 k-points, bands at 20 k-points) on 16 vCPUs (AMD EPYC), summing to 2.6 min.", "r²SCAN+rVV10 single point with band energies, 2 runs (8 atoms, bands at 1 k-point): 8 s (32 k-points) and 9 s (75 k-points) on 4 vCPUs (AMD EPYC).", "HSE06 single point with band energies (8 atoms, 75 k-points, bands at 3 k-points): 38 s on 16 vCPUs (Intel Xeon).", "HSE06 single point, 3 runs (24 atoms, cell with vacuum): from 31 s (4 k-points) to 1.7 min (6 k-points) on 16 vCPUs, summing to 2.8 min.", "Together these used 5.3 vCPU-hours.", "These runs were for 3 cuts of its faces together."]}}